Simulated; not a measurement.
{"formula": "Sc5Mg2Rh2In", "space_group": "P4/mbm", "property": "relaxed structure and formation energy", "method": {"name": "r²SCAN", "program": "dft", "known_error": "On alloys and other crystals with few anions or none in our tests, it missed measured formation enthalpies by 0.05 eV per atom and volumes by 1.5% on average. Its competing phases and elements may have used any of our builds. Put on one zero, their energies agreed within 0.13 meV per atom in nine of ten, but about one magnetic run in fifty ended in another state."}, "notes": ["A learned potential took the relaxation's first steps, and DFT finished it. No distortion of lower symmetry was looked for, except any that an order of spins or orbitals brings, so the crystal may be unstable against one.", "The hull is built from a list of measured and predicted phases of these elements, in the same method. Most of those were relaxed by a learned potential and then loosely by DFT, which in a few left the potential's cell as it was.", "In our tests the cohesive energies of 22 transition metals missed by 0.4 eV per atom on average, and a compound carries its elements' errors in proportion.", "The states at the Fermi level are averaged over about 0.1 eV.", "A label such as Sc1 counts that element's sites, in the structure's order.", "The formation energy is relative to hcp Sc (ferromagnetic in r²SCAN, unlike the real metal; the moments lower that metal by about 40 meV per Sc atom), hcp Mg, fcc Rh and tetragonal In.", "Our list of phases has no other structure of this formula, so none was compared."], "structure": {"cell": {"a": 11.364, "c": 3.405}, "sites": [["Sc", "2c", 0, 0.5, 0.5], ["Sc", "8j", 0.0725, 0.21, 0.5], ["Mg", "4g", 0.1755, 0.6755, 0], ["Rh", "4g", 0.3735, 0.8735, 0], ["In", "2a", 0, 0, 0]], "relaxed_in": "r²SCAN", "before_relaxation": {"source": "a calculated one from the Alexandria database", "space_group": "P4/mbm", "cell": {"a": 11.182, "c": 3.522}, "sites": [["Sc", "2c", 0, 0.5, 0.5], ["Sc", "8j", 0.0726, 0.2085, 0.5], ["Mg", "4g", 0.1749, 0.6749, 0], ["Rh", "4g", 0.3745, 0.8745, 0], ["In", "2a", 0, 0, 0]]}}, "values": {"formation_energy_eV_per_atom": -0.514, "energy_above_hull_meV_per_atom": 73, "cohesive_energy_eV_per_atom": 4.2, "band_gap_eV": 0.0, "states_at_fermi_level_per_eV_per_atom": 0.75, "unenhanced_sommerfeld_coefficient_mJ_per_K2_per_mol_of_atoms": 1.78, "density_g_per_cm3": 4.49, "volume_Å3_per_atom": 21.99, "magnetic_order": "none", "dimensions_of_bonding": 3, "is_polar": false, "nearest_neighbours_Å": {"Sc–Rh": 2.59, "Sc–In": 3.05, "Mg–Rh": 3.18}, "neighbours": {"Sc1": "4 Rh at 2.65 Å, 4 Mg at 3.29 Å and 6 Sc (4 at 3.40 and 2 at 3.41 Å)", "Sc2": "2 Rh at 2.59 Å (82° apart), 2 In at 3.05 Å, 4 Mg (2 at 3.35 and 2 at 3.54 Å) and 6 Sc at 3.40 to 3.57 Å", "Mg": "3 Rh (1 at 3.18 and 2 at 3.48 Å), 10 Sc (2 at 3.29, 4 at 3.35 and 4 at 3.54 Å) and 2 Mg at 3.41 Å", "Rh": "6 Sc (4 at 2.59 and 2 at 2.65 Å), 3 Mg (1 at 3.18 and 2 at 3.48 Å) and 2 Rh at 3.41 Å", "In": "8 Sc at 3.05 Å and 2 In at 3.41 Å"}, "lowest_mixture_of_other_formulas": [{"formula": "Sc8RhIn3", "space_group": "P6_3mc", "share_of_atoms": 0.4, "formation_energy_eV_per_atom": -0.551, "structure_is_by_analogy": true}, {"formula": "ScRh", "space_group": "Pm-3m", "share_of_atoms": 0.333, "formation_energy_eV_per_atom": -1.075, "structure_is_from": "the Materials Project"}, {"formula": "ScMg3", "space_group": "P6_3/mmc", "share_of_atoms": 0.267, "formation_energy_eV_per_atom": -0.033, "structure_is_from": "the Materials Project"}], "energy_above_that_mixture_meV_per_atom": 73}, "notes_on_the_results": {"notes": ["No lower state came from starting with parallel or opposed spins."]}, "run_times": {"relaxation_and_ground_state": ["The learned potential PET-MAD, first guess at the structure, which DFT may not use (20 atoms): 13 s on 4 vCPUs (AMD EPYC).", "r²SCAN single point, 3 runs (20 atoms): from 17 s (108 k-points, light settings) to 38 s (20 k-points, spin-polarised) on 4 vCPUs (Intel Xeon), summing to 85 s.", "r²SCAN single point, 11 runs: from 8 s (20 atoms, 80 k-points, spin-polarised, light settings) to 43 s (40 atoms, 54 k-points, spin-polarised, light settings) on 16 vCPUs, summing to 3.4 min.", "r²SCAN relaxation, 2 runs (20 atoms): 29 s (108 k-points, 5 steps) and 37 s (224 k-points, 6 steps) on 16 vCPUs (Intel Xeon).", "r²SCAN single point with band energies (20 atoms, 108 k-points, bands at 84 k-points): 26 s on 16 vCPUs (Intel Xeon).", "Together these used 85 vCPU-minutes."]}}